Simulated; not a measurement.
{"formula": "MgInAlF6", "space_group": "P312", "property": "Seebeck coefficient against doping and temperature", "of": {"carriers": "electrons"}, "method": {"name": "Boltzmann equation at a constant relaxation time, on r²SCAN's bands with spin–orbit coupling", "program": "The DFT code and BoltzTraP2 26.3.1", "known_error": "In our only tests with gaps over 1 eV in r²SCAN, on three oxides and TiCoSb, whose gaps reach 2.2 eV, it fell short of all 14 measured coefficients, typically by a third."}, "notes": ["BoltzTraP2 interpolated the bands from 235 k-points that symmetry leaves distinct, and misses further points near the edges by about 1 meV.", "Each mass is that of one parabolic band with as many electrons and the same conductivity or Seebeck coefficient.", "The values without an axis are for grains of all orientations side by side.", "While one sign of carrier conducts, the coefficient depends on how the relaxation time changes with energy, and not on its length. The second set of values has scattering in proportion to the density of states, which in doped crystals missed measurements by more, nearly always falling short, and sometimes had the wrong sign.", "The highest power factor is sought among the dopings of 10¹⁷ to 10²¹ per cm³ that give the coefficient the carriers' own sign, and leave the Fermi level within 0.5 eV of the gap.", "Doping only moves the Fermi level in the static crystal's bands, which is crude at 10²¹ per cm³. Phonon drag and polarons are left out, and whether the crystal can be so doped or so heated isn't calculated.", "The remaining notes are on the crystal's structure and ground state.", "The gap of a halide in r²SCAN is typically 25 to 35% too narrow, by our tests."], "structure": {"cell": {"a": 5.108, "c": 6.015}, "sites": [["Mg", "1a", 0, 0, 0], ["In", "1d", "1/3", "2/3", 0.5], ["Al", "1e", "2/3", "1/3", 0], ["F", "6l", 0.3584, 0.0568, 0.8297]], "relaxed_in": "r²SCAN", "starting_structure": "a calculated one from the Alexandria database"}, "values": {"net_doping_per_cm3": [1e+18, 1e+19, 1e+20, 1e+21], "seebeck_coefficient_microvolt_per_K": {"300 K": [-586, -389, -200, -63], "600 K": [-678, -480, -285, -114], "900 K": [-729, -531, -334, -150]}, "seebeck_coefficient_with_scattering_by_density_of_states_microvolt_per_K": {"300 K": [-532, -336, -153, -28], "600 K": [-621, -423, -229, -63], "900 K": [-673, -475, -279, -102]}, "seebeck_coefficient_by_axis_microvolt_per_K": {"a": {"300 K": [-587, -390, -201, -64], "600 K": [-681, -483, -288, -117], "900 K": [-733, -535, -338, -154]}, "c": {"300 K": [-582, -385, -196, -56], "600 K": [-668, -470, -275, -99], "900 K": [-712, -513, -316, -126]}}, "conductivity_over_relaxation_time_1e18_per_ohm_m_s": {"300 K": [0.03, 0.3, 3.0, 26], "600 K": [0.028, 0.28, 2.7, 24], "900 K": [0.025, 0.25, 2.4, 22]}, "conductivity_over_relaxation_time_by_axis_1e18_per_ohm_m_s": {"a": {"300 K": [0.037, 0.37, 3.6, 33], "600 K": [0.034, 0.34, 3.4, 30], "900 K": [0.031, 0.31, 3.0, 27]}, "c": {"300 K": [0.018, 0.18, 1.7, 14], "600 K": [0.015, 0.15, 1.5, 12], "900 K": [0.013, 0.13, 1.2, 10]}}, "fermi_level_above_the_conduction_band_bottom_eV": {"300 K": [-0.11, -0.05, 0.02, 0.16], "600 K": [-0.28, -0.16, -0.04, 0.14], "900 K": [-0.48, -0.3, -0.11, 0.11]}, "conductivity_mass_in_electron_masses": {"300 K": [0.92, 0.93, 0.94, 1.1], "600 K": [1.0, 1.0, 1.0, 1.2], "900 K": [1.1, 1.1, 1.2, 1.3]}, "seebeck_mass_in_electron_masses": {"300 K": [2.1, 2.1, 2.1, 2.1], "600 K": [2.1, 2.1, 2.1, 2.1], "900 K": [2.1, 2.1, 2.1, 2.0]}, "highest_power_factor_over_relaxation_time_1e10_W_per_m_K2_s": {"300 K": 13, "600 K": 33, "900 K": 49}, "doping_at_that_power_factor_per_cm3": {"300 K": 2e+20, "600 K": 6e+20, "900 K": 8e+20}, "seebeck_coefficient_at_that_power_factor_microvolt_per_K": {"300 K": -137, "600 K": -152, "900 K": -167}, "gap_of_these_bands_eV": 4.2}, "ground_state": {"method": "r²SCAN", "program": "dft", "energy_above_hull_meV_per_atom": 49, "magnetic_order": "none"}, "notes_on_the_results": {"notes": ["The bands have a gap of 4.20 eV, against a gap of 4.22 eV without spin–orbit coupling.", "Within 0.3 eV of their bottom, the conduction bands have minima at M (3 valleys). Valleys with a barrier of under 15 meV between them count as one."]}, "run_times": {"this_property": ["r²SCAN+SOC single point with band energies, 3 runs (9 atoms, 81 k-points): from 10 s (bands at 40 k-points) to 14 s (bands at 178 k-points) on 16 vCPUs, summing to 37 s.", "BoltzTraP2, band interpolation and Boltzmann transport (9 atoms, 6 bands, 235 irreducible k-points): 5 s on 4 vCPUs (AMD EPYC).", "BoltzTraP2, band interpolation and search for valleys (9 atoms, 6 bands, 235 irreducible k-points): 2 s on 4 vCPUs (AMD EPYC).", "Together these used 10 vCPU-minutes."]}}